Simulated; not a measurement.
{"formula": "TiV2Mo", "space_group": "P4/mmm", "property": "Bader charges", "method": {"name": "r²SCAN, with Bader's analysis of the density", "program": "our DFT code", "known_error": "In our tests on over 100 crystals, our DFT code's and VASP's mean charges of an element differed by 0.01 e in the median, and by about 0.3 e at most, in perchlorates, where our DFT code's match a calculation with all the electrons."}, "notes": ["A Bader charge is not an oxidation state: in a salt it's usually smaller, and in an alloy it also counts how the atoms share the space.", "Our own script averages the atoms' charges, and gives any maximum of the density on a bond between two like atoms of a non-metal or metalloid to those atoms.", "Electrons between the atoms, as in an electride, count as an atom's unless the density has a maximum there.", "The remaining notes are on the crystal's structure and ground state.", "r²SCAN can give a metal moments that are too large, or that the real one lacks, and can choose the wrong order."], "values": {"mean_charges_e": {"Ti": 0.79, "V": 0.06, "Mo": -0.91}, "mean_basin_volumes_Å3": {"Ti": 12.5, "V": 14.1, "Mo": 19.0}}, "structure": {"cell": {"a": 3.09, "c": 6.249}, "sites": [["Ti", "1a", 0, 0, 0], ["V", "2h", 0.5, 0.5, 0.2665], ["Mo", "1b", 0, 0, 0.5]], "relaxed_in": "r²SCAN", "starting_structure": "a calculated one from the Alexandria database"}, "ground_state": {"method": "r²SCAN", "program": "our DFT code", "energy_above_hull_meV_per_atom": 52, "magnetic_order": "antiferromagnetic"}, "notes_on_the_results": {"notes": ["The remaining notes are on the crystal's structure and ground state.", "Another structure of this formula, one from Alexandria in space group P2_1/m, lies 24 meV per atom below the crystal."]}, "run_times": {"this_property": ["Our DFT code, r²SCAN single point with Bader charges (8 atoms, 1,944 k-points, spin-polarised): 53 s on 16 vCPUs (Intel Xeon)."]}}